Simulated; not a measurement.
{"material": "amorphous Mg₀.₈Ta₀.₂O₁.₃ on SiGe₃", "family": "amorphous insulators on silicon, germanium and other cubic channels", "design": {"channel": "SiGe3", "host": "Mg", "guest": "Ta", "share": 0.2, "nitrogen": 0}, "what": "one periodic stack of amorphous Mg₀.₈Ta₀.₂O₁.₃ and SiGe₃(001), with two interfaces", "formula": "Mg48Ta12Ge64O94Si24", "method": "A stack is periodic, with two abrupt interfaces on SiGe₃(001), and has no native oxide, interlayer, hydrogen or fixed charge. The insulator has just enough extra anions to take the electrons of the faces' cut bonds. The channel is an unstrained, ordered cell of eight atoms, and not a random alloy. The insulator was melted and quenched between the faces by the learned potential PET-MAD, with every mass set to 25 u, under restraints that keep the channel whole, its back bonds free of anions, the anions apart and the film unpolarised. Then r²SCAN relaxed it for up to about eight steps at one k-point, with the channel's inner planes held, and lined up the two sides by the potentials at their atoms. The insulator's edges are medians over 6 cells of the glass alone, which PET-MAD quenched and r²SCAN relaxed. They are from PBE0 with 1/ε∞ of exact exchange, in one snapshot of PET-MAD's zero-point and 300 K vibrations. The channel's edges are HSE06's at r²SCAN's lattice, with the valence edge raised as spin–orbit coupling raises r²SCAN's. The code is our DFT code, but for the channel's lattice and spin–orbit shift and the glass's ε∞, which are VASP's.", "check_against_measurements": {"summary": "This method failed its check, against internal photoemission from one group on 12 channels and photoemission from seven groups on silicon. Between channels, a change in the insulator's conduction edge over the channel's valence edge was 0.68 eV off (root mean square), where 0.5 was allowed and predicting no change gives 0.70. A change of insulator was 0.69 eV off for electrons, against 0.64, and 0.87 for holes, against 0.92. Without silica, both were about twice as far off as predicting no change. Against internal photoemission, the conduction edges of insulators other than silica lay 0.5 eV too low on silicon, on average, and 0.5 eV too high on germanium. Barriers for holes were 0.7 eV too high on average, and Al₂O₃'s and HfO₂'s on silicon 0.9 to 2.3 eV too high. Nine of the alloy channels weren't compared, SiGe among them. The channel's gap, which the barrier for electrons subtracts, is unchecked, as are the density, the permittivity and the bonds.", "properties": {}}, "caveats": ["The potential feels no long-range field, and it sets where the ions near the interface end up, and so the interface's dipole. Melting eight pairs again in r²SCAN moved their mean barriers by up to 0.7 eV, and the standard errors leave that out.", "A stack has a gap if r²SCAN gives it over 0.3 eV at its one k-point. The others are averaged in, and the mean is unsound if they are the majority.", "By our own rule, a cell is partly crystallised if its cations' strongest Bragg peak is over half a perfect crystal's. Glassy ones have 0.15 to 0.4 of it, and some lie between.", "The hybrid's gaps of these glasses can miss those of real films by about 2 eV either way. Silica's is 9.9 eV against a measured 8.9 (Afanas'ev and Stesmans, 2000)."], "this_stack": {"electron_barrier_ev": 2.638, "hole_barrier_ev": 2.683, "r2scan_gap_at_one_k_point_ev": 0.759}, "mean_of_all_stacks": {"electron_barrier_ev": 2.367, "hole_barrier_ev": 2.953, "percent_with_a_gap": 100.0}, "partly_crystallised": false, "strongest_bragg_peak_of_the_cations": 0.235, "mean_atom_of_the_channel_faces": {"bonds_to_insulator_anions": 1.938, "bonds_to_insulator_cations": 0.188, "bonds_along_the_face": 0.0, "share_with_under_four_bonds": 0.062}, "largest_force_left_ev_angstrom": 0.355, "quench_ps": 14.4, "structure_from_learned_potential": {"lattice_angstrom": [[11.229, 0.0, 0.0], [0.0, 11.229, 0.0], [0.0, 0.0, 32.14]], "sites_fractional": [["Ge", 0.0405, 0.0262, 0.4382], ["Ge", 0.2566, 0.2361, 0.4336], ["Ge", 0.0423, 0.5198, 0.4325], ["Ge", 0.2418, 0.7512, 0.4321], ["Ge", 0.5103, 0.0307, 0.4367], ["Ge", 0.728, 0.2407, 0.4392], ["Ge", 0.533, 0.5472, 0.4406], ["Ge", 0.7587, 0.7436, 0.4256], ["Ge", 0.3795, 0.1242, 0.3864], ["Ge", 0.3839, 0.633, 0.3924], ["Ge", 0.8753, 0.1266, 0.3975], ["Ge", 0.8847, 0.612, 0.3878], ["Si", 0.1401, 0.3727, 0.3912], ["Si", 0.1271, 0.8837, 0.39], ["Si", 0.6263, 0.3861, 0.3962], ["Si", 0.6294, 0.8882, 0.3945], ["Si", 0.2515, 0.9996, 0.3476], ["Si", 0.2576, 0.5021, 0.35], ["Si", 0.7543, 0.0031, 0.351], ["Si", 0.7487, 0.4946, 0.3491], ["Ge", 0.0011, 0.2533, 0.3514], ["Ge", 0.0034, 0.7537, 0.3487], ["Ge", 0.5061, 0.2608, 0.3497], ["Ge", 0.5072, 0.7614, 0.35], ["Ge", 0.1264, 0.1236, 0.3057], ["Ge", 0.3736, 0.3764, 0.3057], ["Ge", 0.1264, 0.6236, 0.3057], ["Ge", 0.3736, 0.8764, 0.3057], ["Ge", 0.6264, 0.1236, 0.3057], ["Ge", 0.8736, 0.3764, 0.3057], ["Ge", 0.6264, 0.6236, 0.3057], ["Ge", 0.8736, 0.8764, 0.3057], ["Ge", 0.0014, 0.9986, 0.2611], ["Ge", 0.2486, 0.2514, 0.2611], ["Ge", 0.0014, 0.4986, 0.2611], ["Ge", 0.2486, 0.7514, 0.2611], ["Ge", 0.5014, 0.9986, 0.2611], ["Ge", 0.7486, 0.2514, 0.2611], ["Ge", 0.5014, 0.4986, 0.2611], ["Ge", 0.7486, 0.7514, 0.2611], ["Ge", 0.3736, 0.1236, 0.2174], ["Ge", 0.3736, 0.6236, 0.2174], ["Ge", 0.8736, 0.1236, 0.2174], ["Ge", 0.8736, 0.6236, 0.2174], ["Si", 0.1264, 0.3764, 0.2174], ["Si", 0.1264, 0.8764, 0.2174], ["Si", 0.6264, 0.3764, 0.2174], ["Si", 0.6264, 0.8764, 0.2174], ["Si", 0.2486, 0.9986, 0.1747], ["Si", 0.2486, 0.4986, 0.1747], ["Si", 0.7486, 0.9986, 0.1747], ["Si", 0.7486, 0.4986, 0.1747], ["Ge", 0.0014, 0.2514, 0.1747], ["Ge", 0.0014, 0.7514, 0.1747], ["Ge", 0.5014, 0.2514, 0.1747], ["Ge", 0.5014, 0.7514, 0.1747], ["Ge", 0.1264, 0.1236, 0.131], ["Ge", 0.3736, 0.3764, 0.131], ["Ge", 0.1264, 0.6236, 0.131], ["Ge", 0.3736, 0.8764, 0.131], ["Ge", 0.6264, 0.1236, 0.131], ["Ge", 0.8736, 0.3764, 0.131], ["Ge", 0.6264, 0.6236, 0.131], ["Ge", 0.8736, 0.8764, 0.131], ["Ge", 0.9985, 0.0022, 0.0835], ["Ge", 0.2474, 0.2566, 0.0862], ["Ge", 0.9973, 0.5017, 0.0844], ["Ge", 0.2466, 0.7579, 0.0858], ["Ge", 0.498, 0.9998, 0.0857], ["Ge", 0.7529, 0.2536, 0.0836], ["Ge", 0.5026, 0.4964, 0.086], ["Ge", 0.7485, 0.7549, 0.0849], ["Ge", 0.3667, 0.1244, 0.0432], ["Ge", 0.3682, 0.6212, 0.0461], ["Ge", 0.8741, 0.1262, 0.0366], ["Ge", 0.8718, 0.6307, 0.0391], ["Si", 0.135, 0.3897, 0.0418], ["Si", 0.1298, 0.887, 0.0395], ["Si", 0.6385, 0.3901, 0.04], ["Si", 0.6282, 0.8843, 0.0415], ["Si", 0.2288, 0.0336, 0.9945], ["Si", 0.2274, 0.5398, 0.9972], ["Si", 0.7232, 0.0219, 0.9935], ["Si", 0.7285, 0.5403, 0.9911], ["Ge", 0.0283, 0.2507, 0.9985], ["Ge", 0.0108, 0.7522, 0.9957], ["Ge", 0.5124, 0.2447, 0.0064], ["Ge", 0.5092, 0.7338, 0.0058], ["Mg", 0.6378, 0.6511, 0.519], ["O", 0.6045, 0.0594, 0.564], ["Ta", 0.4305, 0.1726, 0.7363], ["Ta", 0.756, 0.0364, 0.7038], ["O", 0.1423, 0.5236, 0.8677], ["Mg", 0.7182, 0.6251, 0.8812], ["O", 0.1614, 0.9641, 0.8117], ["O", 0.2746, 0.1777, 0.7709], ["Mg", 0.7476, 0.8102, 0.7909], ["Mg", 0.81, 0.0752, 0.8009], ["O", 0.6626, 0.6445, 0.4553], ["Mg", 0.9619, 0.7105, 0.822], ["O", 0.6847, 0.8665, 0.6083], ["Mg", 0.3774, 0.6424, 0.9176], ["Mg", 0.6425, 0.7519, 0.7047], ["O", 0.361, 0.2996, 0.7057], ["O", 0.1682, 0.1128, 0.4573], ["O", 0.3624, 0.4413, 0.6113], ["Mg", 0.5931, 0.1767, 0.9275], ["O", 0.4939, 0.1188, 0.7899], ["O", 0.0505, 0.7153, 0.7143], ["O", 0.3898, 0.8776, 0.7967], ["O", 0.5898, 0.7735, 0.7606], ["O", 0.2868, 0.5978, 0.5429], ["O", 0.8171, 0.5034, 0.5456], ["Mg", 0.4567, 0.2051, 0.502], ["Mg", 0.856, 0.9024, 0.6227], ["O", 0.7958, 0.6635, 0.824], ["O", 0.2895, 0.8124, 0.4797], ["Mg", 0.5152, 0.5094, 0.6285], ["O", 0.4269, 0.764, 0.9614], ["O", 0.5679, 0.5753, 0.5717], ["O", 0.4973, 0.6352, 0.8182], ["O", 0.3895, 0.0219, 0.7175], ["Ta", 0.6671, 0.9153, 0.5493], ["O", 0.5307, 0.0214, 0.9059], ["O", 0.2848, 0.9996, 0.9499], ["O", 0.5439, 0.8049, 0.5337], ["Mg", 0.2095, 0.1147, 0.9074], ["O", 0.7261, 0.9761, 0.761], ["Mg", 0.5836, 0.0117, 0.6352], ["Ta", 0.7588, 0.5165, 0.6733], ["O", 0.7492, 0.23, 0.9104], ["O", 0.807, 0.6082, 0.6202], ["O", 0.5955, 0.9494, 0.8334], ["O", 0.3289, 0.7542, 0.7128], ["O", 0.1949, 0.9441, 0.6443], ["Mg", 0.9418, 0.5667, 0.7371], ["Mg", 0.0883, 0.3761, 0.898], ["Mg", 0.9276, 0.3166, 0.715], ["O", 0.1366, 0.1402, 0.9793], ["Ta", 0.9142, 0.6369, 0.5748], ["O", 0.0612, 0.8072, 0.8584], ["Mg", 0.2752, 0.9783, 0.7672], ["O", 0.6235, 0.9255, 0.6888], ["Mg", 0.3919, 0.7188, 0.5181], ["O", 0.4422, 0.4985, 0.8889], ["Mg", 0.7039, 0.296, 0.7572], ["Mg", 0.2094, 0.3359, 0.7371], ["Ta", 0.197, 0.6587, 0.6975], ["O", 0.2041, 0.5067, 0.7175], ["Mg", 0.3428, 0.9, 0.6768], ["O", 0.6693, 0.4726, 0.8574], ["O", 0.4945, 0.1945, 0.6368], ["O", 0.1266, 0.3545, 0.7957], ["O", 0.36, 0.7878, 0.8816], ["Mg", 0.4097, 0.8998, 0.9254], ["O", 0.7642, 0.2347, 0.8108], ["O", 0.5313, 0.2358, 0.8662], ["O", 0.7794, 0.7364, 0.5432], ["O", 0.1335, 0.9895, 0.7281], ["O", 0.7964, 0.2931, 0.4829], ["Mg", 0.8953, 0.1506, 0.8874], ["O", 0.3421, 0.302, 0.4716], ["Ta", 0.4971, 0.4792, 0.8321], ["Mg", 0.9375, 0.3044, 0.8107], ["Mg", 0.7459, 0.5093, 0.7995], ["O", 0.0028, 0.7277, 0.5263], ["O", 0.1233, 0.6356, 0.988], ["O", 0.8402, 0.9969, 0.8576], ["O", 0.9808, 0.1207, 0.8053], ["O", 0.2332, 0.2846, 0.892], ["O", 0.8789, 0.7935, 0.4556], ["O", 0.2037, 0.6712, 0.6388], ["Mg", 0.3501, 0.2911, 0.6442], ["Ta", 0.0157, 0.9624, 0.8408], ["O", 0.4213, 0.0313, 0.4813], ["O", 0.5921, 0.1828, 0.7204], ["O", 0.7612, 0.9728, 0.9497], ["O", 0.9187, 0.4677, 0.682], ["Ta", 0.1758, 0.5201, 0.8126], ["O", 0.6156, 0.628, 0.9858], ["Mg", 0.8476, 0.366, 0.9239], ["Mg", 0.9991, 0.8792, 0.7319], ["Mg", 0.7001, 0.9277, 0.8926], ["O", 0.0835, 0.2359, 0.7122], ["Mg", 0.5203, 0.2028, 0.5796], ["O", 0.2166, 0.9337, 0.5614], ["O", 0.7266, 0.1108, 0.6507], ["O", 0.5904, 0.4128, 0.7868], ["Mg", 0.4274, 0.4747, 0.545], ["O", 0.6968, 0.3898, 0.7037], ["O", 0.4831, 0.5673, 0.4923], ["Ta", 0.2976, 0.0396, 0.5989], ["O", 0.9973, 0.3253, 0.9517], ["O", 0.1454, 0.6342, 0.4509], ["Mg", 0.0972, 0.1303, 0.7624], ["O", 0.9281, 0.8616, 0.7893], ["O", 0.8859, 0.9405, 0.6853], ["O", 0.2924, 0.5056, 0.9544], ["O", 0.0345, 0.5852, 0.7897], ["O", 0.601, 0.6303, 0.6612], ["Mg", 0.5101, 0.7929, 0.8482], ["O", 0.0236, 0.9627, 0.4887], ["O", 0.4701, 0.2784, 0.9551], ["O", 0.3415, 0.4196, 0.8136], ["O", 0.0533, 0.0631, 0.8871], ["O", 0.8683, 0.4152, 0.7662], ["O", 0.3246, 0.0888, 0.8577], ["Mg", 0.2249, 0.5435, 0.5972], ["O", 0.6213, 0.1286, 0.9881], ["Mg", 0.5494, 0.942, 0.7714], ["O", 0.2305, 0.1681, 0.6307], ["O", 0.782, 0.6372, 0.7156], ["O", 0.0557, 0.5458, 0.5741], ["O", 0.9384, 0.3283, 0.8715], ["Mg", 0.6378, 0.2629, 0.6643], ["O", 0.3662, 0.133, 0.5558], ["Mg", 0.693, 0.3007, 0.8579], ["O", 0.6632, 0.4074, 0.6271], ["Mg", 0.6715, 0.4277, 0.567], ["Mg", 0.3628, 0.3731, 0.9207], ["Mg", 0.2606, 0.9801, 0.5019], ["O", 0.5364, 0.331, 0.5408], ["O", 0.2627, 0.6609, 0.7983], ["O", 0.8303, 0.1753, 0.727], ["Mg", 0.8956, 0.4003, 0.5089], ["O", 0.8569, 0.9501, 0.5608], ["O", 0.9698, 0.7737, 0.6071], ["Mg", 0.1394, 0.0918, 0.6782], ["Mg", 0.6545, 0.6956, 0.6071], ["Mg", 0.1367, 0.8209, 0.6072], ["O", 0.7786, 0.5106, 0.9455], ["Ta", 0.9004, 0.861, 0.5115], ["Mg", 0.4171, 0.722, 0.7703], ["O", 0.4208, 0.9513, 0.624], ["O", 0.5994, 0.1556, 0.4566], ["Ta", 0.4869, 0.0812, 0.8498], ["O", 0.7398, 0.9278, 0.4955], ["Mg", 0.2464, 0.8138, 0.8359], ["Mg", 0.1268, 0.5989, 0.5151], ["O", 0.6362, 0.7683, 0.8894], ["O", 0.0277, 0.4717, 0.4841], ["Mg", 0.2632, 0.2581, 0.8293]]}, "structure_after_r2scan": {"lattice_angstrom": [[11.229, 0.0, 0.0], [0.0, 11.229, 0.0], [0.0, 0.0, 32.14]], "sites_fractional": [["Ge", 0.0315, 0.0259, 0.4397], ["Ge", 0.2454, 0.2379, 0.4368], ["Ge", 0.028, 0.5213, 0.4303], ["Ge", 0.2422, 0.7397, 0.4365], ["Ge", 0.5133, 0.0186, 0.4337], ["Ge", 0.7328, 0.2361, 0.4376], ["Ge", 0.5263, 0.5328, 0.4381], ["Ge", 0.7519, 0.7317, 0.4295], ["Ge", 0.3732, 0.1231, 0.3893], ["Ge", 0.3791, 0.6283, 0.3926], ["Ge", 0.8753, 0.1222, 0.3961], ["Ge", 0.8787, 0.6168, 0.3862], ["Si", 0.1374, 0.3761, 0.3923], ["Si", 0.1314, 0.8819, 0.3949], ["Si", 0.6289, 0.381, 0.3952], ["Si", 0.6337, 0.8791, 0.3948], ["Si", 0.249, 0.9981, 0.3486], ["Si", 0.2552, 0.5002, 0.3493], ["Si", 0.7534, 0.0001, 0.3504], ["Si", 0.7474, 0.4946, 0.348], ["Ge", 0.0018, 0.2526, 0.3513], ["Ge", 0.006, 0.757, 0.3496], ["Ge", 0.5031, 0.2567, 0.35], ["Ge", 0.5054, 0.7573, 0.3502], ["Ge", 0.1264, 0.1236, 0.3057], ["Ge", 0.3736, 0.3764, 0.3057], ["Ge", 0.1264, 0.6236, 0.3057], ["Ge", 0.3736, 0.8764, 0.3057], ["Ge", 0.6264, 0.1236, 0.3057], ["Ge", 0.8736, 0.3764, 0.3057], ["Ge", 0.6264, 0.6236, 0.3057], ["Ge", 0.8736, 0.8764, 0.3057], ["Ge", 0.0014, 0.9986, 0.2611], ["Ge", 0.2486, 0.2514, 0.2611], ["Ge", 0.0014, 0.4986, 0.2611], ["Ge", 0.2486, 0.7514, 0.2611], ["Ge", 0.5014, 0.9986, 0.2611], ["Ge", 0.7486, 0.2514, 0.2611], ["Ge", 0.5014, 0.4986, 0.2611], ["Ge", 0.7486, 0.7514, 0.2611], ["Ge", 0.3736, 0.1236, 0.2174], ["Ge", 0.3736, 0.6236, 0.2174], ["Ge", 0.8736, 0.1236, 0.2174], ["Ge", 0.8736, 0.6236, 0.2174], ["Si", 0.1264, 0.3764, 0.2174], ["Si", 0.1264, 0.8764, 0.2174], ["Si", 0.6264, 0.3764, 0.2174], ["Si", 0.6264, 0.8764, 0.2174], ["Si", 0.2486, 0.9986, 0.1747], ["Si", 0.2486, 0.4986, 0.1747], ["Si", 0.7486, 0.9986, 0.1747], ["Si", 0.7486, 0.4986, 0.1747], ["Ge", 0.0014, 0.2514, 0.1747], ["Ge", 0.0014, 0.7514, 0.1747], ["Ge", 0.5014, 0.2514, 0.1747], ["Ge", 0.5014, 0.7514, 0.1747], ["Ge", 0.1264, 0.1236, 0.131], ["Ge", 0.3736, 0.3764, 0.131], ["Ge", 0.1264, 0.6236, 0.131], ["Ge", 0.3736, 0.8764, 0.131], ["Ge", 0.6264, 0.1236, 0.131], ["Ge", 0.8736, 0.3764, 0.131], ["Ge", 0.6264, 0.6236, 0.131], ["Ge", 0.8736, 0.8764, 0.131], ["Ge", 0.9954, 0.0027, 0.0846], ["Ge", 0.2483, 0.2523, 0.087], ["Ge", 0.0009, 0.4974, 0.0858], ["Ge", 0.2502, 0.7518, 0.0867], ["Ge", 0.4985, 0.9961, 0.0863], ["Ge", 0.753, 0.2487, 0.0843], ["Ge", 0.5001, 0.496, 0.0877], ["Ge", 0.7472, 0.7534, 0.0856], ["Ge", 0.3621, 0.1152, 0.0437], ["Ge", 0.3667, 0.6139, 0.0454], ["Ge", 0.8657, 0.1169, 0.0356], ["Ge", 0.8578, 0.612, 0.0415], ["Si", 0.1292, 0.3772, 0.0425], ["Si", 0.1322, 0.8869, 0.0427], ["Si", 0.6261, 0.3782, 0.0431], ["Si", 0.6213, 0.8758, 0.0415], ["Si", 0.2235, 0.0257, 0.995], ["Si", 0.2249, 0.5211, 0.9996], ["Si", 0.7111, 0.0103, 0.9938], ["Si", 0.7129, 0.5152, 0.995], ["Ge", 0.0192, 0.2405, 0.9998], ["Ge", 0.0239, 0.7236, 0.0149], ["Ge", 0.5043, 0.2348, 0.007], ["Ge", 0.5057, 0.7254, 0.0043], ["Mg", 0.6314, 0.6087, 0.5195], ["O", 0.5744, 0.0193, 0.569], ["Ta", 0.3943, 0.1422, 0.738], ["Ta", 0.7266, 0.9993, 0.7042], ["O", 0.1141, 0.4929, 0.8671], ["Mg", 0.6778, 0.6084, 0.8665], ["O", 0.127, 0.9214, 0.8129], ["O", 0.2318, 0.1366, 0.7706], ["Mg", 0.7153, 0.783, 0.787], ["Mg", 0.782, 0.0453, 0.7971], ["O", 0.6482, 0.6321, 0.4557], ["Mg", 0.9285, 0.6769, 0.8169], ["O", 0.6582, 0.8252, 0.6096], ["Mg", 0.3578, 0.6184, 0.9167], ["Mg", 0.6014, 0.7063, 0.7042], ["O", 0.3182, 0.261, 0.7059], ["O", 0.1372, 0.1338, 0.4573], ["O", 0.3126, 0.3914, 0.613], ["Mg", 0.5716, 0.1569, 0.9276], ["O", 0.4513, 0.1323, 0.7939], ["O", 0.0106, 0.6741, 0.71], ["O", 0.3551, 0.8359, 0.7966], ["O", 0.5528, 0.7367, 0.7596], ["O", 0.2538, 0.5429, 0.5385], ["O", 0.7585, 0.4857, 0.541], ["Mg", 0.4703, 0.1899, 0.4933], ["Mg", 0.827, 0.8641, 0.6267], ["O", 0.7618, 0.6326, 0.8142], ["O", 0.3043, 0.7765, 0.4849], ["Mg", 0.4622, 0.4711, 0.6253], ["O", 0.4219, 0.7432, 0.9593], ["O", 0.5189, 0.5485, 0.571], ["O", 0.4673, 0.6056, 0.8183], ["O", 0.3704, 0.9792, 0.7262], ["Ta", 0.6467, 0.8821, 0.5516], ["O", 0.5122, 0.0009, 0.906], ["O", 0.2699, 0.9822, 0.9503], ["O", 0.5247, 0.7731, 0.536], ["Mg", 0.1819, 0.0837, 0.9052], ["O", 0.687, 0.942, 0.761], ["Mg", 0.5449, 0.9703, 0.638], ["Ta", 0.7152, 0.4701, 0.6715], ["O", 0.7297, 0.2019, 0.9103], ["O", 0.7598, 0.5658, 0.6185], ["O", 0.5502, 0.9352, 0.8287], ["O", 0.2806, 0.7069, 0.7113], ["O", 0.1347, 0.8963, 0.6418], ["Mg", 0.9179, 0.5211, 0.7331], ["Mg", 0.0665, 0.3469, 0.8967], ["Mg", 0.8786, 0.2761, 0.7124], ["O", 0.1269, 0.1279, 0.9825], ["Ta", 0.8712, 0.6096, 0.5763], ["O", 0.0141, 0.7685, 0.8592], ["Mg", 0.2475, 0.9517, 0.7734], ["O", 0.6066, 0.8793, 0.6885], ["Mg", 0.3844, 0.6599, 0.5258], ["O", 0.4112, 0.4736, 0.8878], ["Mg", 0.6663, 0.2562, 0.7598], ["Mg", 0.1618, 0.2947, 0.7344], ["Ta", 0.1539, 0.6127, 0.6914], ["O", 0.1504, 0.4631, 0.7135], ["Mg", 0.2661, 0.8741, 0.6889], ["O", 0.6324, 0.4474, 0.8577], ["O", 0.4513, 0.1485, 0.6366], ["O", 0.095, 0.3212, 0.7947], ["O", 0.3294, 0.7626, 0.8822], ["Mg", 0.3888, 0.8779, 0.9234], ["O", 0.7356, 0.201, 0.8141], ["O", 0.5052, 0.2209, 0.8703], ["O", 0.7638, 0.7136, 0.5432], ["O", 0.1198, 0.9444, 0.7254], ["O", 0.7912, 0.2757, 0.4846], ["Mg", 0.8655, 0.1255, 0.8793], ["O", 0.3313, 0.2908, 0.4789], ["Ta", 0.4691, 0.449, 0.8316], ["Mg", 0.9093, 0.2808, 0.809], ["Mg", 0.7054, 0.4968, 0.7794], ["O", 0.9971, 0.7274, 0.5373], ["O", 0.1263, 0.6275, 0.9907], ["O", 0.8069, 0.9635, 0.8556], ["O", 0.9523, 0.0878, 0.8071], ["O", 0.21, 0.2532, 0.8914], ["O", 0.8679, 0.7594, 0.4644], ["O", 0.1601, 0.6203, 0.6326], ["Mg", 0.3053, 0.2437, 0.6449], ["Ta", 0.9807, 0.9258, 0.842], ["O", 0.4363, 0.0144, 0.4814], ["O", 0.5546, 0.143, 0.7208], ["O", 0.7404, 0.9501, 0.9508], ["O", 0.8782, 0.429, 0.6775], ["Ta", 0.1451, 0.4852, 0.812], ["O", 0.6208, 0.6231, 0.9883], ["Mg", 0.8326, 0.3324, 0.9254], ["Mg", 0.977, 0.8377, 0.7305], ["Mg", 0.6736, 0.9049, 0.8935], ["O", 0.035, 0.1895, 0.7112], ["Mg", 0.471, 0.1557, 0.5783], ["O", 0.2155, 0.8616, 0.5653], ["O", 0.6904, 0.0766, 0.653], ["O", 0.5615, 0.3879, 0.7839], ["Mg", 0.38, 0.4138, 0.5287], ["O", 0.6727, 0.3356, 0.7023], ["O", 0.4772, 0.5258, 0.4904], ["Ta", 0.2604, 0.9813, 0.6058], ["O", 0.9876, 0.3094, 0.9525], ["O", 0.1299, 0.6329, 0.4523], ["Mg", 0.0601, 0.0865, 0.761], ["O", 0.8988, 0.8325, 0.7864], ["O", 0.8688, 0.9184, 0.686], ["O", 0.2799, 0.4839, 0.9559], ["O", 0.0044, 0.5492, 0.7874], ["O", 0.5578, 0.5851, 0.6617], ["Mg", 0.4711, 0.7736, 0.8438], ["O", 0.9903, 0.9653, 0.489], ["O", 0.454, 0.2631, 0.9566], ["O", 0.3114, 0.3877, 0.8134], ["O", 0.0231, 0.0277, 0.8878], ["O", 0.8377, 0.3791, 0.763], ["O", 0.2999, 0.0543, 0.8578], ["Mg", 0.183, 0.49, 0.5921], ["O", 0.6124, 0.1193, 0.9889], ["Mg", 0.5087, 0.9051, 0.7663], ["O", 0.1885, 0.117, 0.6332], ["O", 0.7335, 0.5802, 0.719], ["O", 0.0026, 0.504, 0.5663], ["O", 0.9163, 0.2995, 0.8709], ["Mg", 0.592, 0.2216, 0.6635], ["O", 0.3307, 0.0627, 0.5592], ["Mg", 0.6696, 0.2818, 0.8593], ["O", 0.6136, 0.3703, 0.6273], ["Mg", 0.6259, 0.3964, 0.567], ["Mg", 0.3407, 0.3451, 0.9194], ["Mg", 0.3202, 0.9285, 0.5172], ["O", 0.5045, 0.2889, 0.5416], ["O", 0.2312, 0.6255, 0.7992], ["O", 0.7946, 0.1331, 0.733], ["Mg", 0.8762, 0.3959, 0.5121], ["O", 0.839, 0.9225, 0.5671], ["O", 0.9275, 0.7255, 0.6141], ["Mg", 0.0761, 0.0475, 0.6751], ["Mg", 0.6053, 0.6603, 0.6089], ["Mg", 0.0961, 0.7691, 0.6002], ["O", 0.7665, 0.4668, 0.9533], ["Ta", 0.89, 0.8512, 0.5155], ["Mg", 0.3784, 0.6826, 0.7689], ["O", 0.3764, 0.9066, 0.638], ["O", 0.5981, 0.1509, 0.4508], ["Ta", 0.4619, 0.0667, 0.8502], ["O", 0.7258, 0.9083, 0.4995], ["Mg", 0.2141, 0.7746, 0.8361], ["Mg", 0.0961, 0.5881, 0.5143], ["O", 0.6065, 0.7508, 0.8824], ["O", 0.9936, 0.475, 0.4807], ["Mg", 0.2332, 0.2267, 0.8268]]}, "definitions": "The barrier for holes is the channel's valence edge less the insulator's, and that for electrons is the insulator's conduction edge less the channel's. By our own rule, the glass's valence edge passes over one filled level for every 20 anions, which in oxides usually puts it 0.2 to 0.7 eV under the highest, and with nitrogen can put it further. Its conduction edge passes over up to as many empty levels that are spread over fewer than ten atoms.", "run_times": ["r²SCAN and HSE06 on the channel's crystal in our DFT code (8 atoms): 227 s on 16 vCPUs (AMD EPYC).", "melt, quench and vibrations of the glass with PET-MAD, 6 runs (115 atoms): 1,229 to 3,295 s each on 4 vCPUs (AMD EPYC, Intel Xeon).", "r²SCAN relaxation of the glass in our DFT code, 6 runs (115 atoms): 214 to 335 s each on 16 vCPUs (AMD EPYC, Intel Xeon).", "levels of the glass in our DFT code, once with HSE06 and twice with dielectric-dependent PBE0, 6 runs (115 atoms): 270 to 458 s each on 16 vCPUs (AMD EPYC, Intel Xeon).", "melt and quench of the insulator on the channel with PET-MAD, 10 runs (242 atoms): 1,206 to 2,637 s each on 16 vCPUs (AMD EPYC).", "r²SCAN relaxation of the stack in our DFT code, 10 runs (242 atoms): 223 to 637 s each on 16 vCPUs (AMD EPYC, Intel Xeon)."]}